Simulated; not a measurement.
{"formula": "Cs4Sr3Br10", "space_group": "I4/mmm", "property": "relaxed structure and formation energy", "method": {"name": "r²SCAN+rVV10", "program": "dft"}, "notes": ["A learned potential took the relaxation's first steps, and DFT finished it. No distortion of lower symmetry was looked for, except any that an order of spins or orbitals brings, so the crystal may be unstable against one.", "The hull is built from a list of measured and predicted phases of these elements, in the same method. Most of those were relaxed by a learned potential and then loosely by DFT, which in a few left the potential's cell as it was.", "A label such as Cs1 counts that element's sites, in the structure's order.", "The formation energy is relative to bcc Cs, fcc Sr (ferromagnetic in r²SCAN+rVV10, unlike the real metal; the moments lower that metal by about 8 meV per Sr atom) and solid Br₂.", "Our list of phases has no other structure of this formula, so none was compared.", "The gap of a halide in r²SCAN+rVV10 is typically 25 to 35% too narrow, by our tests."], "values": {"formation_energy_eV_per_atom": -2.232, "energy_above_hull_meV_per_atom": 42, "cohesive_energy_eV_per_atom": 3.63, "band_gap_eV": 4.85, "gap_is_direct": false, "least_direct_gap_eV": 5.0, "density_g_per_cm3": 3.68, "volume_Å3_per_atom": 42.25, "magnetic_order": "none", "dimensions_of_bonding": 3, "is_polar": false, "nearest_neighbours_Å": {"Sr–Br": 2.95, "Cs–Br": 3.51}, "neighbours": {"Cs1": "9 Br (1 at 3.51, 4 at 3.87 and 4 at 4.22 Å)", "Cs2": "12 Br (4 at 4.11, 4 at 4.13 and 4 at 4.17 Å) [CsBr₁₂ cuboctahedron]", "Sr1 and Sr2": "6 Br at 2.95 to 2.99 Å [SrBr₆ octahedron, angles 86 to 94°]", "Br1, Br2 and Br4": "2 Sr at 2.95 to 2.99 Å (173 to 180° apart) and 4 Cs at 3.87 to 4.17 Å", "Br3": "1 Sr at 2.95 Å and 5 Cs (1 at 3.51 and 4 at 4.22 Å)"}, "lowest_mixture_of_other_formulas": [{"formula": "CsSr2Br5", "space_group": "P2_1/c", "share_of_atoms": 0.706, "formation_energy_eV_per_atom": -2.363, "structure_is_by_analogy": true}, {"formula": "CsBr", "space_group": "Pm-3m", "share_of_atoms": 0.294, "formation_energy_eV_per_atom": -2.06, "structure_is_from": "the Materials Project"}], "energy_above_that_mixture_meV_per_atom": 42}, "structure": {"cell": {"a": 5.893, "c": 41.356}, "sites": [["Cs", "4e", 0, 0, 0.3002], ["Cs", "4e", 0, 0, 0.4309], ["Sr", "2a", 0, 0, 0], ["Sr", "4e", 0, 0, 0.1439], ["Br", "4c", 0, 0.5, 0], ["Br", "4e", 0, 0, 0.0715], ["Br", "4e", 0, 0, 0.2153], ["Br", "8g", 0, 0.5, 0.1392]], "relaxed_in": "r²SCAN+rVV10", "before_relaxation": {"source": "a calculated one from the Alexandria database", "space_group": "I4/mmm", "cell": {"a": 6.015, "c": 42.197}, "sites": [["Cs", "4e", 0, 0, 0.299], ["Cs", "4e", 0, 0, 0.4314], ["Sr", "2a", 0, 0, 0], ["Sr", "4e", 0, 0, 0.1436], ["Br", "4c", 0, 0.5, 0], ["Br", "4e", 0, 0, 0.0714], ["Br", "4e", 0, 0, 0.2144], ["Br", "8g", 0, 0.5, 0.1406]]}}, "notes_on_the_results": {"notes": ["Through its 6 Br, Sr1 shares corners with 6 Sr (Sr–Br–Sr 180°). Through its 6 Br, Sr2 shares corners with 5 Sr (Sr–Br–Sr 173 to 180°). That count leaves out Cs.", "The relaxed crystal is itself among the listed phases, one from Alexandria.", "No moments survive from a start with parallel spins.", "The band gap is indirect, from the zone-boundary point k = (0.5, 0.5, 0) to Γ. The least direct gap lies at Γ. Here k is in the reciprocal axes of the conventional cell."], "on_the_method": {"known_error": "On compounds with a large volume per atom in our tests, it missed measured formation enthalpies by 0.06 eV per atom and volumes by 1.7% on average. Its competing phases and elements may have used any of our builds. Put on one zero, their energies agreed within 0.13 meV per atom in nine of ten, but about one magnetic run in fifty ended in another state."}}, "run_times": {"relaxation_and_ground_state": ["The learned potential PET-MAD, first guess at the structure, which DFT may not use (17 atoms): 17 s on 4 vCPUs (Intel Xeon).", "r²SCAN+rVV10 single point (17 atoms, 25 k-points, spin-polarised): 14 s on 4 vCPUs (AMD EPYC 9R45).", "r²SCAN+rVV10 relaxation, 2 runs (17 atoms): 31 s (81 k-points, 2 steps) and 42 s (25 k-points, 7 steps) on 4 vCPUs (Intel Xeon).", "r²SCAN+rVV10 single point with band energies, 2 runs (17 atoms, 25 k-points): 29 s (bands at 19 k-points) and 38 s (bands at 35 k-points) on 4 vCPUs (Intel Xeon 6975P-C).", "Together these used 11 vCPU-minutes."]}}